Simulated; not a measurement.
{"formula": "Hf2S", "space_group": "P6_3/mmc", "property": "thermal expansion", "method": {"name": "the quasi-harmonic approximation to first order (Grüneisen's relation), by finite displacements in r²SCAN", "program": "The DFT code for the forces and stresses, with our own scripts for the phonons and their sums", "known_error": "In our test of r²SCAN on 24 metals, mostly elements, the mean coefficient near 300 K was typically 10% from the measured one, and nine in ten were within 27%, while along an axis r²SCAN and PBEsol differed by up to 7 × 10⁻⁶/K in seven metals, and by 17 in a layered one."}, "notes": ["The phonons are frozen waves at 4 special wavevectors, in supercells of up to 24 atoms, with the crystal pulled and pushed by up to 0.8%.", "The modes and the stiffness are kept as at 0 K, so above 300 K a real crystal's coefficient usually rises further than these do.", "The full quasi-harmonic approximation, which lets the crystal soften as it swells and here, as a simplification, takes each frequency as a straight line in the strain, is no surer than the first order.", "In our test, a finer set of wavevectors typically moved the Grüneisen parameter of a group of modes by under 0.1, but by up to 0.4, and its mean frequency by up to 6%.", "The listed modes are at the volume of 0 K, and their Grüneisen parameters are for pressure from all sides. A single mode's is less sure than a group's, above all at a low frequency.", "In a metal the axes are much less sure than their mean.", "Left out are defects, melting and other changes of phase, and any anharmonicity beyond the modes' shift with strain.", "A mean coefficient is over the directions, and at one temperature unless a range is named. The bulk moduli are Reuss's bound. Those at 0 and 300 K are the static lattice's at those temperatures' volumes, so they have only the softening that comes from swelling. The modes are grouped by frequency, and their Grüneisen parameters are weighted by heat capacity. Those, the thermal pressures and any compliances are at the volume of 0 K with zero-point motion, and the mean coefficient is the thermal pressure over three times the modulus there.", "Wavevectors q are in the reciprocal axes of the conventional cell.", "The values leave out spin–orbit coupling."], "values": {"mean_linear_expansion_at_300_K_1e-6_per_K": 6.8, "expansion_by_axis_at_300_K_1e-6_per_K": {"a": 5.4, "b": 5.4, "c": 9.5}, "thermal_pressure_by_axis_at_300_K_MPa_per_K": {"a": 2.5, "b": 2.5, "c": 3.7}, "compliances_at_0_K_per_TPa": {"S11 + S12": 4.06, "S13": -1.28, "S33": 4.33}, "mean_linear_expansion_by_temperature_1e-6_per_K": {"100 K": 4.2, "200 K": 6.2, "300 K": 6.8, "400 K": 7.0, "500 K": 7.1, "700 K": 7.3, "1000 K": 7.3, "1300 K": 7.4}, "mean_linear_expansion_from_300_to_1000_K_1e-6_per_K": 7.2, "fully_quasi_harmonic_expansion_at_300_K_1e-6_per_K": 7.0, "mean_gruneisen_parameter_at_300_K": 1.38, "mean_frequency_by_third_of_the_modes_cm-1": {"lowest": 93, "middle": 144, "highest": 298}, "gruneisen_parameter_by_third_of_the_modes": {"lowest": 1.1, "middle": 1.4, "highest": 1.7}, "part_of_mean_expansion_by_third_of_the_modes_1e-6_per_K": {"lowest": 1.9, "middle": 2.4, "highest": 2.4}, "thermal_pressure_at_300_K_MPa_per_K": 2.8, "zero_point_swelling_percent_of_volume": 0.3, "volume_at_300_K_Å3_per_atom": 19.51, "density_at_300_K_g_per_cm3": 11.04, "static_bulk_modulus_GPa": 138, "bulk_modulus_at_0_K_GPa": 137, "bulk_modulus_at_300_K_GPa": 135, "heat_capacity_at_constant_pressure_at_300_K_J_per_K_mol_atoms": 23.7, "specific_heat_at_300_K_J_per_g_K": 0.182, "electrons_part_of_heat_capacity_J_per_K_mol_atoms": 0.3, "calculated_wavevectors": [{"at": "A", "percent_of_zone": 6.2, "modes_as_cm-1_and_gruneisen_parameter": [[42, 1.0], [42, 1.0], [42, 1.0], [42, 1.0], [69, 1.3], [69, 1.3], [104, 1.2], [104, 1.2], [104, 1.2], [104, 1.2], [151, 1.4], [151, 1.4], [259, 1.56], [259, 1.56], [259, 1.56], [259, 1.56], [312, 1.86], [312, 1.86]]}, {"at": "q = (1/4, 0, 1/2)", "percent_of_zone": 37.5, "modes_as_cm-1_and_gruneisen_parameter": [[69, 1.1], [69, 1.1], [75, 1.0], [75, 1.0], [105, 1.2], [105, 1.2], [114, 1.4], [114, 1.4], [130, 1.5], [130, 1.5], [156, 1.4], [156, 1.4], [275, 1.52], [275, 1.52], [299, 1.94], [299, 1.94], [302, 1.51], [302, 1.51]]}, {"at": "L", "percent_of_zone": 18.8, "modes_as_cm-1_and_gruneisen_parameter": [[88, 1.2], [88, 1.2], [106, 0.8], [106, 0.8], [126, 1.6], [126, 1.6], [132, 1.5], [132, 1.5], [150, 1.2], [150, 1.2], [167, 1.6], [167, 1.6], [285, 1.49], [285, 1.49], [289, 2.13], [289, 2.13], [335, 1.35], [335, 1.35]]}, {"at": "q = (1/4, 1/4, 1/2)", "percent_of_zone": 37.5, "modes_as_cm-1_and_gruneisen_parameter": [[95, 1.1], [95, 1.1], [105, 1.1], [105, 1.1], [122, 1.3], [122, 1.3], [137, 1.4], [137, 1.4], [154, 1.4], [154, 1.4], [161, 1.5], [161, 1.5], [289, 2.14], [289, 2.14], [299, 1.43], [299, 1.43], [325, 1.38], [325, 1.38]]}]}, "measured": ["Measured: density 11 g/cm³ (x-ray)."], "structure": {"cell": {"a": 3.381, "c": 11.74}, "sites": [["Hf", "4f", "1/3", "2/3", 0.1005], ["S", "2b", 0, 0, 0.25]], "relaxed_in": "r²SCAN", "starting_structure": "a calculated one from the Materials Project"}, "ground_state": {"method": "r²SCAN", "program": "dft", "energy_above_hull_meV_per_atom": 0, "magnetic_order": "none"}, "notes_on_the_results": {"notes": ["The wavevectors were chosen by the learned potentials PET-OMAD and PET-MAD, which give 6.8 and 3.7 × 10⁻⁶/K for the mean coefficient, on structures that the potentials relaxed and DFT didn't. In our tests such a set typically missed a denser one's mean coefficient by 1%, and one time in ten by 4%, and an axis by three times as much.", "No mode at these wavevectors has a negative Grüneisen parameter.", "In DFT the crystal has no imaginary mode at the wavevectors that were calculated for these numbers, near the volume that zero-point motion gives it. The electrons are smeared by 0.25 eV, which can hide an instability that comes from states near the Fermi level. The crystal is stable throughout the zone in the learned potentials PET-OMAD, PET-MAD and PET-OMat, on structures that the potentials relaxed and DFT didn't.", "A separate calculation of its harmonic spectrum, by frozen waves, found no imaginary mode at its own wavevectors."]}, "run_times": {"this_property": ["The learned potential PET-OMAD, relaxation, and quasi-harmonic phonons in supercells (6-atom unit cell): 1.8 min on 4 vCPUs (AMD EPYC).", "The learned potential PET-MAD, relaxation, and quasi-harmonic phonons in supercells (6-atom unit cell): 2.3 min on 4 vCPUs (AMD EPYC).", "The learned potential PET-OMat, relaxation, and quasi-harmonic phonons in supercells (6-atom unit cell): 1.7 min on 4 vCPUs (AMD EPYC).", "r²SCAN single point, 12 runs (6 atoms, 1,125 k-points): 17 to 24 s each on 4 vCPUs (AMD EPYC), summing to 4.2 min.", "r²SCAN single point, 44 runs: from 23 s (12 atoms, 140 k-points) to 73 s (24 atoms, 72 k-points) on 16 vCPUs (AMD EPYC), summing to 33 min.", "Together these used 9.6 vCPU-hours."]}}